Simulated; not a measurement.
{"formula": "HfRuGe", "space_group": "P-62m", "property": "surface energy and work function", "of": {"face": "(0 0 0 1)", "terminations": ["Hf3Ge, with Ru3Ge2 at 1.87 Å beneath it as cut", "Ru3Ge2, with Hf3Ge at 1.87 Å beneath it as cut"]}, "method": {"name": "r²SCAN on a slab", "program": "dft", "known_error": "In our r²SCAN tests, work functions were 0.2 eV too low on average and up to 0.7 (37 faces of 16 crystals), and five elements' mean surface energies within 21% of measurement; compounds' are untested."}, "notes": ["The surface stress is rough: in our test on one face of a metal, it went from 0.8 to 1.9 N/m with the mesh and the thickness.", "The cut breaks 23.1 Hf–Ru (2.95 to 3.06 Å), 15.4 Hf–Ge (2.75 Å) and 7.7 Ru–Ge (2.49 Å) bonds per nm², for the two new faces together.", "The slab's two sides differ, so its energy and stress are their means, and any pair of numbers is in the order of the terminations.", "The slab is bare and stoichiometric. A learned potential (PET-OMat) chose its cut and starting positions, from which r²SCAN relaxed it, with its middle held. A reconstruction may have been missed, and no other thickness was tried.", "The values leave out spin–orbit coupling.", "The remaining notes are on the crystal's structure and ground state.", "A real form can lie above another if it is made at high pressure or temperature. DFT can also misrank two forms, as r²SCAN puts rutile above anatase, and hcp Co above bcc."], "structure": {"cell": {"a": 6.712, "c": 3.735}, "sites": [["Hf", "3f", 0.4143, 0, 0], ["Ru", "3g", 0.7539, 0, 0.5], ["Ge", "1a", 0, 0, 0], ["Ge", "2d", "1/3", "2/3", 0.5]], "relaxed_in": "r²SCAN", "starting_structure": "a calculated one from the Materials Project", "slab": {"atoms": 27, "thickness_A": 11.2, "surface_cell": {"a": 6.71, "b": 6.71, "gamma": 120.0}}}, "values": {"mean_surface_energy_J_per_m2": 2.45, "work_function_eV": [4.1, 4.82], "mean_tensile_surface_stress_averaged_over_directions_N_per_m": 1.8, "outer_atoms_move_out_from_slab_middle_A": [{"Hf": -0.12, "Ge": 0.33}, {"Ru": -0.32, "Ge": 0.26}]}, "ground_state": {"method": "r²SCAN", "program": "dft", "energy_above_hull_meV_per_atom": 20, "magnetic_order": "none"}, "notes_on_the_results": {"notes": ["The remaining notes are on the crystal's structure and ground state.", "The crystal lies 20 meV per atom above another structure of this formula, one built by analogy with a form of ZrRuGe, in space group Ima2."]}, "run_times": {"this_property": ["The learned potential PET-OMat, first guess at the structure, which DFT may not use (9 atoms): 9 s on 4 vCPUs (Intel Xeon).", "The learned potential PET-OMat, screening and relaxations of candidate slabs, 3 runs (at most 112 atoms): from 42 s (1 face) to 8.6 min (11 faces) on 16 vCPUs, summing to 11 min.", "r²SCAN relaxation in a fixed cell, 3 runs (cell with vacuum): from 45 s (27 atoms, 36 k-points, 5 steps) to 1.9 min (27 atoms, 60 k-points, 6 steps) on 16 vCPUs, summing to 4.0 min.", "r²SCAN single point, 3 runs (cell with vacuum): from 23 s (27 atoms, 81 k-points) to 1.7 min (27 atoms, 135 k-points) on 16 vCPUs, summing to 3.5 min.", "r²SCAN single point, 3 runs (9 atoms): from 86 s (1,458 k-points) to 4.6 min (1,620 k-points) on 4 vCPUs (Intel Xeon), summing to 11 min.", "Together these used 5.5 vCPU-hours.", "These runs were for 3 cuts of its faces together."]}}